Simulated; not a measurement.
{"formula": "ZrAu4", "space_group": "I4/m", "property": "Mössbauer parameters", "of": {"nucleus": "197Au"}, "method": {"name": "r²SCAN", "program": "dft", "known_error": "Those of linear gold(I) were 11 to 38% too small, and those of square-planar gold(III) up to 1.9 mm/s off, most of all where the measured one is near zero."}, "notes": ["Spin–orbit coupling is left out, which can move the gradients at and beside Au. In our tests it moved some heavy elements' by next to nothing, and Bi's in Bi₂Se₃ by over half."], "caution": "The crystal's structure or ground state is in some doubt; see the notes after the results.", "values": {"sites": {"Au": {"isomer_shift_mm_per_s": null, "quadrupole_splitting_mm_per_s": -0.57, "Vzz_1e21_V_per_m2": -5.38, "asymmetry": 0.03, "Vzz_axis": "at right angles to c"}}}, "structure": {"cell": {"a": 6.62, "c": 4.116}, "sites": [["Zr", "2a", 0, 0, 0], ["Au", "8h", 0.2036, 0.3953, 0]], "relaxed_in": "r²SCAN", "starting_structure": "a guess, made by putting other elements into another crystal's structure, and relaxing or resizing it with learned potentials"}, "ground_state": {"method": "r²SCAN", "program": "dft", "energy_above_hull_meV_per_atom": 14, "magnetic_order": "none"}, "notes_on_the_results": {"notes": ["The parameters are for atoms at rest. Velocities are for the γ ray of 77.3 keV. The splitting has the sign of eQVzz, for the ground level's tabulated quadrupole moment Q of +547 mb (Stone, IAEA, INDC(NDS)-0833, 2021).", "At Au the isomer shift comes out as +2.02 mm/s.", "By Löwdin's projections in the DFT code, Au's d orbitals hold 9.65 electrons, and dxy + dx²−y² − (dxz + dyz)/2 − dz² is −0.04, with z along the axis of Vzz. These counts move charge from anions to cations, so they compare only between sites with like neighbours, and to about 0.03 electron. A positive imbalance makes Vzz more positive, but uneven p orbitals, which aren't counted, often outweigh it.", "The isomer shift is against a source in Pt, from the density at the nucleus by a straight line that is fitted to the measured shifts of 12 sites. It misses those by nearly a fifth of their range, so the shift isn't given as a value.", "The remaining notes are on the crystal's structure and ground state.", "The crystal lies 14 meV per atom above another structure of this formula, one from the Materials Project in space group Pnma."]}, "run_times": {"this_property": ["r²SCAN single point with electric field gradients (5 atoms, 4,860 k-points): 88 s on 4 vCPUs (Intel Xeon).", "r²SCAN single point with electric field gradients on a coarser k-mesh as a check (5 atoms, 2,048 k-points): 44 s on 4 vCPUs (Intel Xeon).", "r²SCAN single point (5 atoms, 1,215 k-points): 34 s on 4 vCPUs (Intel Xeon).", "Together these used 11 vCPU-minutes."]}}